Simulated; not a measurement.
{"formula": "NbVNi14", "space_group": "P4/mmm", "property": "relaxed structure and formation energy", "method": {"name": "r²SCAN", "program": "dft", "known_error": "On magnetic metals in our tests, it missed measured formation enthalpies by 0.08 eV per atom and volumes by 2% on average. Its competing phases and elements may have used any of our builds. Put on one zero, their energies agreed within 0.13 meV per atom in nine of ten, but about one magnetic run in fifty ended in another state."}, "notes": ["A learned potential took the relaxation's first steps, and DFT finished it. No distortion of lower symmetry was looked for, except any that an order of spins or orbitals brings, so the crystal may be unstable against one.", "The hull is built from a list of measured and predicted phases of these elements, in the same method. Most of those were relaxed by a learned potential and then loosely by DFT, which in a few left the potential's cell as it was.", "In our tests the cohesive energies of 22 transition metals missed by 0.4 eV per atom on average, and a compound carries its elements' errors in proportion.", "The states at the Fermi level are averaged over about 0.1 eV.", "A label such as Ni1 counts that element's sites, in the structure's order.", "The formation energy is relative to bcc Nb, bcc V and ferromagnetic fcc Ni.", "Our list of phases has no other structure of this formula, so none was compared.", "r²SCAN can give a metal moments that are too large, or that the real one lacks, and can choose the wrong order."], "values": {"formation_energy_eV_per_atom": -0.092, "energy_above_hull_meV_per_atom": 34, "cohesive_energy_eV_per_atom": 4.86, "band_gap_eV": 0.0, "states_at_fermi_level_per_eV_per_atom": 0.86, "unenhanced_sommerfeld_coefficient_mJ_per_K2_per_mol_of_atoms": 2.02, "density_g_per_cm3": 9.1, "volume_Å3_per_atom": 11.01, "magnetic_order": "ferrimagnetic", "kind_of_order_is_decided_in_this_method": true, "net_moment_μB_per_formula_unit": 4.68, "dimensions_of_bonding": 3, "is_polar": false, "nearest_neighbours_Å": {"Ni–Ni": 2.45, "V–Ni": 2.49, "Nb–Ni": 2.51}, "neighbours": {"Nb": "12 Ni (4 at 2.51 and 8 at 2.53 Å) [cuboctahedron]", "V": "12 Ni (8 at 2.49 and 4 at 2.51 Å) [cuboctahedron]", "Ni1 and Ni3": "12 Ni at 2.47 to 2.51 Å [cuboctahedron]", "Ni2": "12 Ni (8 at 2.45 and 4 at 2.51 Å) [cuboctahedron]", "Ni4": "2 Nb at 2.51 Å, 2 V at 2.51 Å and 8 Ni at 2.51 Å [cuboctahedron]", "Ni5": "10 Ni at 2.45 to 2.55 Å, 1 V at 2.49 Å and 1 Nb at 2.53 Å [cuboctahedron]"}, "shortest_distances_of_other_pairs_Å": {"Nb–V": 3.55}, "lowest_mixture_of_other_formulas": [{"formula": "Ni", "share_of_atoms": 0.5}, {"formula": "NbNi3", "space_group": "Pmmn", "share_of_atoms": 0.25, "formation_energy_eV_per_atom": -0.281, "structure_is_from": "the Materials Project"}, {"formula": "VNi3", "space_group": "I4/mmm", "share_of_atoms": 0.25, "formation_energy_eV_per_atom": -0.223, "structure_is_from": "the Materials Project"}], "energy_above_that_mixture_meV_per_atom": 34}, "structure": {"cell": {"a": 5.014, "c": 7.008}, "sites": [["Nb", "1a", 0, 0, 0], ["V", "1c", 0.5, 0.5, 0], ["Ni", "1b", 0, 0, 0.5], ["Ni", "1d", 0.5, 0.5, 0.5], ["Ni", "2e", 0, 0.5, 0.5], ["Ni", "2f", 0, 0.5, 0], ["Ni", "8r", 0.2538, 0.2538, 0.2544]], "relaxed_in": "r²SCAN", "before_relaxation": {"source": "a calculated one from the Alexandria database", "space_group": "P4/mmm", "cell": {"a": 5.074, "c": 7.073}, "sites": [["Nb", "1a", 0, 0, 0], ["V", "1c", 0.5, 0.5, 0], ["Ni", "1b", 0, 0, 0.5], ["Ni", "1d", 0.5, 0.5, 0.5], ["Ni", "2e", 0, 0.5, 0.5], ["Ni", "2f", 0, 0.5, 0], ["Ni", "8r", 0.2541, 0.2541, 0.2533]]}}, "run_times": {"relaxation_and_ground_state": ["The learned potential PET-OMat, first guess at the structure, which DFT may not use (16 atoms): 8 s on 4 vCPUs (AMD EPYC).", "r²SCAN single point (16 atoms, 64 k-points, spin-polarised): 58 s on 4 vCPUs (Intel Xeon).", "r²SCAN relaxation, 4 runs (16 atoms, spin-polarised): from 31 s (216 k-points, 5 steps) to 73 s (216 k-points, 4 steps) on 16 vCPUs, summing to 3.5 min.", "r²SCAN single point, 29 runs (16 atoms, 245 k-points, light settings): from 27 s to 1.8 min (spin-polarised) on 4 vCPUs (Intel Xeon), summing to 30 min.", "r²SCAN single point, 44 runs (16 atoms, spin-polarised): from 9 s to 3.1 min (both of those: 245 k-points, light settings) on 16 vCPUs, summing to 37 min.", "r²SCAN single point with band energies (16 atoms, 1,210 k-points, bands at 246 k-points, spin-polarised): 3.1 min on 16 vCPUs (Intel Xeon).", "Together these used 14 vCPU-hours."]}}